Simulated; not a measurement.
{"formula": "Li2MnBr6", "space_group": "R-3", "property": "effective masses", "method": {"name": "r²SCAN+U+rVV10 without spin–orbit coupling or phonons, as the bare bands' conductivity masses, averaged over each edge's carriers at 300 K", "program": "The DFT code and BoltzTraP2 26.3.1", "known_error": "We have no test on magnets, whose masses depend strongly on the functional and the U."}, "notes": ["A carrier's mass is the harmonic mean over directions.", "The distance to the next band is the least at one k-point, among the states within 0.1 eV of the edge.", "A density-of-states mass is that of one band with both spins which would hold as many carriers.", "The moments are held in their order, which a real crystal may have lost at 300 K. Another order, even of nearly the same energy, can halve or double a heavy mass.", "These masses can depend strongly on the U, and with the same U two codes differed by a quarter in one of our tests. Real carriers in such a crystal may hop as small polarons, which are left out.", "Coordinates of k are in the reciprocal axes of the conventional cell.", "The remaining notes are on the crystal's structure and ground state.", "In our tests on five chlorides and bromides, the gap in r²SCAN with a U was up to 1.5 eV too narrow.", "r²SCAN+U+rVV10 can choose the wrong magnetic order, or give one to a crystal that really has none."], "caution": "Some of these results are doubtful; see the notes after them.", "values": {"electron_mass_mₑ": 1.9, "electron_masses_by_direction_mₑ": {"in the ab plane": 1.9, "along c": 1.9}, "electron_density_of_states_mass_mₑ": 3.7, "effective_density_of_conduction_states_at_300_K_per_cm3": 1.8e+20, "conduction_bottom_at": "near k = (0.38, −0.25, 0.99)", "distance_to_the_next_conduction_band_of_its_spin_eV": 0.09, "distance_to_the_conduction_bottom_of_the_other_spin_eV": 2.27, "hole_mass_mₑ": 1.3, "hole_masses_by_direction_mₑ": {"in the ab plane": 2.9, "along c": 0.6}, "hole_density_of_states_mass_mₑ": 1.2, "effective_density_of_valence_states_at_300_K_per_cm3": 3.2e+19, "valence_top_at": "Γ", "distance_to_the_next_valence_band_of_its_spin_eV": 0.06, "distance_to_the_valence_top_of_the_other_spin_eV": 0.14}, "structure": {"cell": {"a": 6.501, "c": 18.096}, "sites": [["Li", "6c", 0, 0, 0.331], ["Mn", "3a", 0, 0, 0], ["Br", "18f", 0.0069, 0.3135, 0.0801]], "relaxed_in": "r²SCAN+U+rVV10 (U = 1.7 eV on Mn)", "starting_structure": "a calculated one, made by putting other elements into a structure from the Materials Project or the Crystallography Open Database and relaxing it with the learned potential PET-OMat"}, "ground_state": {"method": "r²SCAN+U+rVV10", "program": "dft", "energy_above_hull_meV_per_atom": 59, "magnetic_order": "ferromagnetic"}, "notes_on_the_results": {"notes": ["The gap of these bands, 0.53 eV, is well under HSE06's, 1.11, but HSE06 can overstate the gaps of such compounds, so either may be the nearer.", "The real crystal may be a metal, without these band edges.", "The remaining notes are on the crystal's structure and ground state.", "An estimate puts this formula's other structure higher. It rests on a stored DFT result in the DFT code's r²SCAN+U, shifted by a fit to the scale of the DFT code's r²SCAN+U+rVV10. Only the shift depends on a structure that a learned potential relaxed."]}, "run_times": {"this_property": ["r²SCAN+U+rVV10 single point with band energies, 7 runs (9 atoms, 256 k-points, spin-polarised): from 5 s (bands at 38 k-points) to 27 s (bands at 269 k-points) on 16 vCPUs, summing to 1.9 min.", "BoltzTraP2, band interpolation and Boltzmann transport (9 atoms, 12 bands, 598 irreducible k-points): 29 s on 4 vCPUs (AMD EPYC).", "Together these used 32 vCPU-minutes."]}}